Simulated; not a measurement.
{"formula": "BiS", "space_group": "Pnma", "property": "Bader charges", "method": {"name": "r²SCAN+rVV10, with Bader's analysis of the density", "program": "our DFT code", "known_error": "In our tests on over 100 crystals, our DFT code's and VASP's mean charges of an element differed by 0.01 e in the median, and by about 0.3 e at most, in perchlorates, where our DFT code's match a calculation with all the electrons."}, "notes": ["A Bader charge is not an oxidation state: in a salt it's usually smaller, and in an alloy it also counts how the atoms share the space.", "Our own script averages the atoms' charges, and gives any maximum of the density on a bond between two like atoms of a non-metal or metalloid to those atoms.", "The values leave out spin–orbit coupling.", "The remaining notes are on the crystal's structure and ground state.", "Without spin–orbit coupling, the gap in r²SCAN+rVV10 of a compound of Pb, Bi or Po can be far wider than the real one, as it is in PbTe and Bi₂Te₃.", "With spin–orbit coupling a gap in r²SCAN+rVV10 is usually too narrow, so it needn't be nearer the real one than the gap without."], "caution": "The crystal's structure or ground state is in some doubt; see the notes after the results.", "values": {"mean_charges_e": {"Bi": 0.93, "S": -0.93}, "mean_basin_volumes_Å3": {"Bi": 27.4, "S": 27.6}}, "structure": {"cell": {"a": 7.146, "b": 7.852, "c": 7.847}, "sites": [["Bi", "4c", 0.0434, 0.25, 0.0623], ["Bi", "4c", 0.1515, 0.25, 0.6008], ["S", "8d", 0.2103, 0.0213, 0.8397]], "relaxed_in": "r²SCAN+rVV10", "starting_structure": "a calculated one from the Alexandria database"}, "ground_state": {"method": "r²SCAN+rVV10", "program": "our DFT code", "energy_above_hull_meV_per_atom": 117, "magnetic_order": "none"}, "notes_on_the_results": {"notes": ["The remaining notes are on the crystal's structure and ground state.", "Another structure of this formula, one built by analogy with a form of BiSe, in space group P-3m1, lies 77 meV per atom below the crystal."]}, "run_times": {"this_property": ["Our DFT code, r²SCAN+rVV10 single point with Bader charges (16 atoms, 96 k-points): 23 s on 16 vCPUs (Intel Xeon)."]}}